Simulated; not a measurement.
{"formula": "CsRbAgCl4", "space_group": "Cmcm", "property": "orbital make-up of the electronic states", "method": {"name": "r²SCAN+rVV10, with Löwdin's projections of the states", "program": "our DFT code", "known_error": "In our tests on 61 crystals, our DFT code and VASP agreed within 0.05 eV on a centre and 1 point on a share nine times in ten, but another choice of orbitals often changes a share by 10 to 60% of itself, and typically moves a centre by 0.1 eV, or by 0.3 for an early metal's d and 0.7 for a metal's p."}, "notes": ["Our DFT code projects the states on free atoms' orbitals, made orthogonal by Löwdin's method, and our own script averages over energy, so counts and shares are approximate.", "A shell's centre is the mean energy of the middle 80% of its filled states, over all its element's atoms, and its marks are the means around their 10% and 90% points. Its count includes its share of the bonds, so a formally empty shell has one too.", "Energies are from the Fermi level, and states are counted down to −12 eV, or −17 for Cs 5p, Rb 4p and Cl 3p. A shell may have gaps between its marks, so its centre is a mean and needn't be a level. Weight in a distant band can pull a mark far out, and the centre too.", "Densities of states are of both spins, and are converged to about 5%, except beside narrow peaks and in dips. Those at the Fermi level are averaged over about 0.1 eV, so beside a steep edge they take in its tail.", "The empty d shells of Cs and Rb aren't projected on, though those of Ca, Sr and Ba are. So the other atoms' figures take in part of that weight, and can read up to about a fifth higher than they would beside one of those three.", "The rest of the states lies in shells that aren't named, such as most elements' outer s, or in no orbital, as between the atoms. Most metals' empty p shells aren't projected on, so their neighbours' counts and shares take in part of that weight.", "These states are calculated without spin–orbit coupling, which would split Cs 5p and Rb 4p."], "caution": "The crystal's structure or ground state is in some doubt; see the notes after the results.", "structure": {"cell": {"a": 7.136, "b": 16.66, "c": 7.125}, "sites": [["Cs", "4c", 0, 0.1048, 0.25], ["Rb", "4c", 0, 0.389, 0.25], ["Ag", "4c", 0, 0.7475, 0.25], ["Cl", "4c", 0, 0.5895, 0.25], ["Cl", "4c", 0, 0.9039, 0.25], ["Cl", "8d", 0.25, 0.25, 0]], "relaxed_in": "r²SCAN+rVV10", "starting_structure": "a calculated one from the Alexandria database"}, "values": {"filled_shells": {"Cs 5p": {"electrons_per_atom": 6.0, "centre_eV": -6.8, "lower_mark_eV": -6.9, "upper_mark_eV": -6.3}, "Rb 4p": {"electrons_per_atom": 6.0, "centre_eV": -9.61, "lower_mark_eV": -9.7, "upper_mark_eV": -9.6}, "Ag 4d": {"electrons_per_atom": 9.5, "centre_eV": -3.47, "lower_mark_eV": -4.8, "upper_mark_eV": -1.4}, "Cl 3p": {"electrons_per_atom": 5.6, "centre_eV": -2.1, "lower_mark_eV": -4.4, "upper_mark_eV": -1.2}}, "states_at_the_fermi_level_per_eV_per_atom": 0.38, "mean_states_per_eV_per_atom_in_ranges_from_the_fermi_level": {"−1.5 to 0 eV": 0.68, "−0.3 to 0 eV": 0.41, "0 to 0.3 eV": 0.34, "0 to 1.5 eV": 0.097}, "shares_at_the_fermi_level_percent": {"Cl 3p": 65, "Ag 4d": 32, "the rest": 3}, "states_at_the_fermi_level_per_eV_per_atom_of_its_element": {"Ag 4d": 0.85, "Cl 3p": 0.43}}, "ground_state": {"method": "r²SCAN+rVV10", "program": "our DFT code", "energy_above_hull_meV_per_atom": 32, "magnetic_order": "none"}, "notes_on_the_results": {"notes": ["Within 1.5 eV of the Fermi level the density of states, per eV and atom and averaged over about 0.1 eV, is highest (2.72) at −1.35 eV. It stays above half of that from −2.03 to −1.23 eV, which reaches beyond those 1.5 eV. Within 1.5 eV of the Fermi level it is lowest (0.000) at the upper end of that range.", "The remaining notes are on the crystal's structure and ground state.", "By the formula's charges, there are holes on its Ag or its anions, which r²SCAN+rVV10 may spread too far. So the real crystal may have moments or a gap, as most other salts with such holes do in our calculations."]}, "run_times": {"this_property": ["Our DFT code, r²SCAN+rVV10 single point with density of states (14 atoms, 180 k-points, 900-point k-mesh for the density of states): 58 s on 16 vCPUs (Intel Xeon)."]}}